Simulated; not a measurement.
{"formula": "NbPN3", "space_group": "Amm2", "property": "optical response and colour of a metal", "method": {"name": "r²SCAN", "program": "dft", "known_error": "In our tests on 21 metals, its reflectance near 633 nm missed the measured one by 4 percentage points in the median, but by 19 to 28 in copper, TiN and AuAl₂, and in an earlier test by 38 in VN."}, "notes": ["The spectrum is that of independent particles, without local fields or spin–orbit coupling. The free electrons' damping isn't calculated, but taken as 0.1 eV. The transitions between bands are smeared by 0.1 eV, and their lifetimes, which would smooth peaks and dips, are left out.", "A reflectance is a flat surface's at normal incidence, and the colour is that of its mirror reflection in daylight. They and ε are means over polarisations. The film is free-standing and has that mean ε, and the sunlight is AM1.5G. The sphere is far smaller than the wavelength, and a value for a range is a mean over photon energy. The dip is the lowest clear local minimum from 390 to 750 nm, and its place is only rough.", "The lowest plasmon is taken as the first energy at which ε₁ rises through zero with an ε₂ under 2, or under 5 if that zero is sharp. The strongest peak of energy loss can lie far higher."], "caution": "Some of these results are doubtful; see the notes after them.", "values": {"unscreened_plasma_energy_of_free_electrons_eV": 2.11, "least_unscreened_plasma_energy_over_polarisations_eV": 0.64, "polarisation_of_plasmon_and_onset": "along a", "lowest_plasmon_eV": 1.13, "interband_onset_eV": 1.6, "width_of_clear_window_above_plasmon_eV": 0.47, "reflectance_percent": {"450 nm": 20, "550 nm": 28, "633 nm": 28, "650 nm": 28}, "permittivity_at_633_nm": {"ε1": 8.9, "ε2": 3.3}, "dip_in_reflectance": {"wavelength_nm": 430, "reflectance_percent": 19}, "interband_ε2": {"0.5 eV": 0.0, "0.75 eV": 0.0, "1 eV": 0.0, "1.25 eV": 0.0, "1.5 eV": 0.04, "2 eV": 3.7, "3 eV": 2.3, "5 eV": 5.4}, "colour_CIELAB": {"L*": 59, "a*": -3, "b*": 12, "C*": 12}, "sunlight_absorbed_by_an_opaque_piece_percent": 74, "daylight_through_a_10_nm_film_percent": 58, "width_of_hyperbolic_range_eV": 0.78, "absorption_of_a_small_sphere_in_water_um2_per_um3": {"400 to 700 nm": 8.6, "700 to 1350 nm": 3.9}, "mean_interband_ε2_from_800_to_2500_nm": 0.01}, "structure": {"cell": {"a": 2.805, "b": 5.462, "c": 9.004}, "sites": [["Nb", "2a", 0, 0, 0], ["P", "2b", 0.5, 0, 0.3355], ["N", "2a", 0, 0, 0.2287], ["N", "4e", 0.5, 0.2484, 0.4304]], "relaxed_in": "r²SCAN", "starting_structure": "a calculated one from the Alexandria database"}, "ground_state": {"method": "r²SCAN", "program": "dft", "energy_above_hull_meV_per_atom": 61, "magnetic_order": "none"}, "notes_on_the_results": {"notes": ["The free electrons' plasma energy is 2.11 eV (3.5 along a, 0.6 along b and 0.7 along c). The plasmon is given for light polarised along a, where the crystal conducts best. With the transitions between bands, the lowest plasmon lies at 1.13 eV, where that polarisation's ε₁ rises through zero and ε₂, with the free electrons' part, is 0.85. By axis, the lowest plasmons are: 1.13 eV along a, none under 8 eV (a zero at 0.22 eV is too damped) along b and none under 8 eV (a zero at 0.28 eV is too damped) along c.", "Up to 8 eV, the mean ε₂ of the transitions between bands has 5 peaks, of which the lowest in energy and the most prominent are 5.5 at 2.3 eV, 6.5 at 4.8 eV, 5.2 at 6.8 eV and 5.1 at 7.6 eV. For light polarised along a, the ε₂ of the transitions between bands first reaches 1 at 1.60 eV. It stays under 1 from the plasmon up to 1.60 eV, which is a clear window of 0.47 eV.", "At 633 nm, by axis, ε is 6.9 + 8.0i along a, 13 + 1.5i along b and 7.0 + 0.38i along c. Depending on the polarisation, it reflects 32% along a, 32% along b and 21% along c, a contrast of 12 points by the unrounded values.", "Between 0.5 and 5 eV, a small sphere of it in water absorbs with its most prominent peak at 0.98 eV, where its cross-section for each volume is 27 μm² per μm³ and ε is −3.5 + 1.3i for the polarisation that absorbs most. By 5 eV that cross-section has risen further, to 42. The sphere's plasmon needs ε₁ near −3.5 and a small ε₂.", "From 0.3 eV, the lowest energy that is looked at, to 1.08 eV the crystal is hyperbolic: ε₁ is negative for one polarisation and positive for another, and in both larger in size than ε₂. The loss matters least at 0.67 eV, where ε is −18 + 4.0i along a, 6.4 + 0.13i along b and 4.7 + 0.16i along c. Its upper end is set by the negative ε₁, and just beyond it ε is −0.85 + 0.95i along a.", "Its free electrons move almost only along one direction. Such a metal often opens a gap by a Peierls distortion, which needs a larger cell or less symmetry than the relaxation allows."]}, "run_times": {"this_property": ["r²SCAN single point with independent-particle optics (5 atoms, 832 k-points, 208-point k-mesh for the optics, 45 bands, k·p interpolation between the k-points): 36 s on 4 vCPUs (Intel Xeon)."]}}